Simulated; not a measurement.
{"formula": "BaAu4In2Al", "space_group": "R-3m", "property": "plasma frequency and Fermi velocity", "method": {"name": "r²SCAN", "program": "The DFT code and BoltzTraP2 26.3.1", "known_error": "In our tests on 28 metals, its plasma frequencies missed the measured ones by 13% in the median and were mostly too high, most of all in the magnets Fe and FeSn, at 1.7 and 2.6 times the measured."}, "notes": ["BoltzTraP2 interpolated the bands from 319 irreducible k-points. The sums over the Fermi surface are at 300 K, without spin–orbit coupling. The plasma frequency is Drude's, unscreened. All electrons are taken to have one mean free path λ, which isn't calculated. Correlations that make electrons heavier are left out."], "values": {"plasma_frequency_eV": 5.26, "rms_fermi_velocity_1e5_m_per_s": 9.16, "resistivity_times_mean_free_path_1e-16_ohm_m2": 17.2, "lowest_plasma_frequency_eV": 2.3, "highest_plasma_frequency_eV": 6.24, "resistivity_times_mean_free_path_along_best_axis_1e-16_ohm_m2": 12.7, "resistivity_times_mean_free_path_along_worst_axis_1e-16_ohm_m2": 60.6}, "structure": {"cell": {"a": 4.65, "c": 29.615}, "sites": [["Ba", "3a", 0, 0, 0], ["Au", "6c", 0, 0, 0.146], ["Au", "6c", 0, 0, 0.4089], ["In", "6c", 0, 0, 0.2441], ["Al", "3b", 0, 0, 0.5]], "relaxed_in": "r²SCAN", "starting_structure": "a calculated one from the Alexandria database"}, "ground_state": {"method": "r²SCAN", "program": "dft", "energy_above_hull_meV_per_atom": 115, "magnetic_order": "none"}, "notes_on_the_results": {"notes": ["The plasma frequency is 6.24 eV in the ab plane and 2.30 along c, with a root mean square of 5.26. On their own k-mesh, these sums have 0.29 states per eV and atom at the Fermi level.", "The resistivity times λ is 12.7 × 10⁻¹⁶ Ω m² in the ab plane and 60.6 along c, with a harmonic mean of 17.2."]}, "run_times": {"this_property": ["r²SCAN single point with band energies (8 atoms, 338 k-points, bands at 50 k-points): 37 s on 4 vCPUs (Intel Xeon).", "r²SCAN single point with band energies, 4 runs (8 atoms, 338 k-points): from 12 s (bands at 319 k-points) to 23 s (bands at 320 k-points) on 16 vCPUs, summing to 79 s.", "BoltzTraP2, band interpolation and Boltzmann transport, 3 runs (8 atoms, 5 bands): from 7 s (319 irreducible k-points) to 10 s (144 irreducible k-points) on 4 vCPUs (Intel Xeon), summing to 25 s.", "Together these used 25 vCPU-minutes."]}}